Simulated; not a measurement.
{"property": "XPS core-level shifts at a defect", "host": "rock-salt MgO", "formula": "MgO", "space_group": "Fm-3m", "defect": "Sn on a site of Mg", "symbol": "Sn_Mg(+2)", "charge": 2, "series": ["Core-level shifts of the host's atoms around a guest on a site of Mg in rock-salt MgO"], "method": "Every value is calculated by DFT, and not measured, in the plane-wave PAW program VASP 6.6.1. The cell has 160 sites, on a lattice from r²SCAN in our DFT code, with one mean-value k-point, a cutoff of 410 eV and the PAW files Mg_GW, O and Sn_d. The start is the lowest state of this charge in an earlier search of many sites, shapes and spins, in r²SCAN and HSE06. Its relaxation is in the meta-GGA r²SCAN, as a closed shell. That state's bonds, charges and core levels are used to choose at most three atoms, within 5.5 Å of the defect. On that structure, r²SCAN, the screened hybrid HSE06 and the GGA PBEsol give each one's binding energy as the difference of two total energies (ΔSCF), without and with a whole core hole. Its electron leaves the cell, the valence electrons relax, and the atoms and the other core electrons are held. The hole has no spin, and there is no spin–orbit coupling. Such an energy holds a constant of the PAW file, so only its shift is given, from a reference in the same supercell. Our own code aligns each cell with the perfect one by its far atoms' core levels, and takes out the potential of a charged defect's images, as Kumagai and Oba's point charges (Phys. Rev. B 89, 195205) in the crystal's calculated static permittivity. Bader charges are from critic2, with the smooth valence density summed in the whole density's basins, so they can differ from all-electron ones. The warm-ups start from neutral atoms' density, which in a charged cell draws a harmless warning from VASP's mixer (BRMIX).", "definitions": "A positive shift is to a higher binding energy. It's that between two peaks of one sample, with one Fermi level, in the limit of few defects. A defect that moves the Fermi level also moves all the peaks together, which isn't counted. A charged defect's own potential is counted, with no screening by free carriers or by a nearby defect of the other sign. The initial-state part is from the Kohn–Sham core level in the ground state, and the screening part is the rest, which is negative where the electrons screen the hole better than at the reference. The final state is the one that an SCF with a closed shell reached, and there are no satellites, widths or intensities. Few atoms lie beside a dilute defect, so a shift doesn't show that its peak could be seen. A small v is a vacancy.", "lab_check": "This method missed its lab check, whose mark was a mean miss of 25%. On 36 shifts of a host's atom with one or two known bonds changed, r²SCAN's mean miss was 0.63 eV, or 56% of the measured shifts' mean size (59% in HSE06 and 52% in PBEsol). Of the 34 that were measured at 0.3 eV or more, it gave 33 the right sign and 1 almost no shift, but it gave the smaller shift of Si–H in silicon the wrong sign. All are lines of O, C, Si, Ge or As, so no metal's line was checked, and none was measured at a lone defect in a bulk crystal. They are of the same bond at a surface, at an interface or in a film, where its strain, screening and charge differ. Our shift was too large in 13 of the 14 where our defect was charged (mostly O–H), and too small in 15 of the 22 where it was neutral. On 6 shifts between two forms of a guest, mostly in heavily doped or implanted samples, r²SCAN's mean miss was 2.55 eV (89%), with every sign right. Most of that miss is from two shifts in SiO₂ between forms of opposite charge, which it made about 2.5 times too large.", "known_error": "In our tests in r²SCAN, a cell about twice as large moved 35 shifts at 16 charged defects by a mean 0.02 eV (1.5% of their mean size) and at most 0.08, and 12 shifts at 6 neutral ones by a mean 0.04 eV (6%) and at most 0.15, at a deep defect in silicon. A cutoff of 600 eV with harder PAW files for the light elements moved 20 shifts by a mean 0.01 eV (0.7%). Like atoms' core levels in the perfect cells differ by up to 0.04 eV, and mostly by under 0.01, so a shift of under 0.1 eV means little. Searching 47 defects again, with three times the random moves, found a state that was over 0.1 eV lower at 5 of their 154 stable charges (3%), all in oxides.", "notes": ["Sn's own line isn't given, as this defect is the reference for Sn's other forms in this crystal.", "In our test on one pair of gas molecules, the frozen core of this PAW file for Mg made the Mg 2p shift 13% larger than all-electron ΔSCF's in PySCF."], "lines": [{"line": "O 1s", "atom": "O2", "which": "the O whose bonds the defect changes most, or one of several such, which is on or near a site of its own, 2.1 Å from the nearest part of the defect", "neighbours_in_r²SCAN": "1 Sn at 2.07 Å and 5 Mg at 2.16 to 2.19 Å", "Bader_charge_in_r²SCAN_e": -1.55, "against": "the line of O in the perfect crystal", "shift_eV": {"r²SCAN": 1.64, "HSE06": 1.65, "PBEsol": 1.57}, "agreement_between_methods": "The three methods agree on the sign. They span 0.08 eV, or 5% of their mean size.", "parts_in_r²SCAN_eV": {"initial_state": 1.96, "screening": -0.32}, "alignment_and_images_included_in_r²SCAN_eV": 0.85, "reference_sites_in_r²SCAN": [{"neighbours": "6 Mg at 2.10 Å", "Bader_charge_e": -1.67}]}, {"line": "Mg 2p", "atom": "Mg8", "which": "of the Mg at and around the defect, the one with the largest initial-state shift, which is on or near a site of its own, 3.1 Å from the nearest part of the defect", "neighbours_in_r²SCAN": "6 O at 2.04 to 2.16 Å", "Bader_charge_in_r²SCAN_e": 1.67, "against": "the line of Mg in the perfect crystal", "shift_eV": {"r²SCAN": 0.88, "HSE06": 0.88, "PBEsol": 0.85}, "agreement_between_methods": "The three methods agree on the sign. They span 0.03 eV, or 3% of their mean size.", "parts_in_r²SCAN_eV": {"initial_state": 0.89, "screening": -0.01}, "alignment_and_images_included_in_r²SCAN_eV": 0.83, "reference_sites_in_r²SCAN": [{"neighbours": "6 O at 2.10 Å", "Bader_charge_e": 1.67}]}], "structure_in_r²SCAN": {"shape": "One Sn lies on a 6-fold site of Mg, with 6 O at 2.07 Å.", "largest_force_eV_per_Å": 0.02, "triplet_above_the_closed_shell_at_this_structure_and_k_point_eV": 5.37, "nearest_and_most_shifted_atoms": {"columns": "atom, x, y and z (Å from the defect's middle), Bader charge (e), and initial-state shift (eV; Mg 2p and O 1s) from its own site in the perfect crystal, or for one of the defect's own atoms from its reference", "rows": ["Sn1 0.000 0.000 0.000 +2.45 –", "O2 -0.001 0.000 -2.065 -1.55 +1.96", "O3 2.066 0.000 0.000 -1.55 +1.96", "O4 -2.066 0.001 0.001 -1.55 +1.96", "O5 0.000 0.000 2.066 -1.55 +1.95", "O6 -0.001 -2.067 0.001 -1.55 +1.95", "O7 0.000 2.068 0.000 -1.55 +1.95", "Mg8 -2.161 0.001 -2.160 +1.67 +0.89", "Mg9 2.161 0.000 -2.160 +1.67 +0.89", "Mg10 -2.161 0.001 2.161 +1.67 +0.89", "Mg11 2.160 0.000 2.162 +1.67 +0.89", "Mg12 0.000 -2.162 -2.160 +1.67 +0.89", "Mg13 0.001 2.163 -2.160 +1.67 +0.89", "Mg14 -0.001 -2.162 2.162 +1.67 +0.89", "Mg15 2.161 2.163 0.001 +1.67 +0.89", "Mg16 -2.161 2.163 0.001 +1.67 +0.89"]}, "primitive_cell_Å": ["2.1019 -2.1019 0.0000", "-2.1019 0.0000 -2.1019", "2.1019 2.1019 0.0000"], "supercell_matrix": [[1, 4, 5], [-1, -2, 3], [3, -2, -1]], "nearest_image_Å": 12.6}, "run_times": ["r²SCAN relaxation in VASP, with core levels and a triplet's single point (160 atoms): 286 s on 16 vCPUs (Intel Xeon).", "r²SCAN relaxation of the perfect cell in VASP, with core levels and Bader charges (160 atoms): 262 s on 16 vCPUs (AMD EPYC).", "r²SCAN single point in VASP, and its Bader charges in critic2, 2 runs (160 atoms): 131 to 300 s each on 16 vCPUs (AMD EPYC, Intel Xeon).", "r²SCAN single points without a core hole and with each, in VASP, from a semilocal warm-up, 3 runs (160 atoms): 244 to 505 s each on 16 vCPUs (AMD EPYC).", "HSE06 single point without a core hole, in VASP, from a semilocal warm-up, 2 runs (160 atoms): 462 to 747 s each on 16 vCPUs (AMD EPYC).", "HSE06 single point with a core hole, in VASP, from a semilocal warm-up, 4 runs (160 atoms): 546 to 843 s each on 16 vCPUs (AMD EPYC).", "PBEsol single points without a core hole and with each, in VASP, from a semilocal warm-up, 3 runs (160 atoms): 115 to 230 s each on 16 vCPUs (AMD EPYC).", "PBEsol single point without a core hole, in VASP, from a semilocal warm-up (160 atoms): 59 s on 16 vCPUs (AMD EPYC)."]}